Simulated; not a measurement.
{"title": "A matched pair for the selective deposition of TaN: Ta(NtBu)(NMe₂)₃, with aniline as the inhibitor, on W(110) and on SiO₂", "precursor": "Ta(NtBu)(NMe₂)₃ [(tert-butylimido)tris(dimethylamido)tantalum]", "inhibitor": "aniline", "co-reactant": "NH₃ [ammonia]", "series": ["Selective deposition: Ta(NtBu)(NMe₂)₃ [(tert-butylimido)tris(dimethylamido)tantalum], after aniline, on two surfaces. The first is each member in turn, and the second is amorphous SiO₂ with 4.1 OH per nm²", "Selective deposition: each precursor, after aniline, on two surfaces. The first is bare W(110), and the second is amorphous SiO₂ with 4.1 OH per nm²"], "method": "Plane-wave PAW DFT, on periodic slabs. Learned potentials quenched any glass and proposed the poses and paths, and r²SCAN+rVV10 refined the lowest, so it gives the structures, bond lengths and charges. The other functionals' energies are single points on those structures, with hybrids only where the slab has a gap. A lower pose or path may exist, and only a few sorts of first reaction were searched. On a layer those were up to three sorts at what is left of the surface, and one attack on the inhibitor.", "known_errors": "Such calculations failed our test of whether they predict a measured selectivity. A kinetic rule, which we fixed beforehand, turned their energies into a call of growth on one surface, on the other, or with no selectivity. It was right for 22 of 50 published cases (44%), where always saying “no selectivity” is right for 25. Of the 25 selective cases it got 6 and had 3 backwards, and it called 9 of the other 25 selective. Where all the functionals agreed it was right for 19 of 38. On 24 further cases it got 11, as does that same guess. This tests the slabs, the energies and that rule together, and says nothing of any one energy's accuracy. The simpler comparisons of rates that are given here weren't tested themselves, and neither they nor the methods' agreement should be read as a forecast of whether or where a film grows. Each surface is one small, ideal patch, which is taken to stay as it is. A rate is that of the most reactive site that was found, however scarce, so a face with few such sites can seem as reactive as one with many. Steps, grain boundaries, dirt, later reactions, the precursor's decomposition in the gas and the growth of nuclei are left out, so a ratio of first steps' rates isn't a film's selectivity. This method's transition states missed our check against measurements: r²SCAN+rVV10 put 18 of 19, mostly of small molecules on silicon and metals, lower against the gas than experiments do, and was off by 0.38 eV on average (76% of their mean size, or 3.7 decades in a rate at 250 °C), and rev-vdW-DF2 by 0.30 eV (59%). A second check judged r²SCAN+rVV10's mean errors by pass marks that we fixed beforehand. Its measurements are mostly of small molecules, and its desorptions mostly of weakly bound ones, near 200 K. The 55 free-energy barriers to desorption from metals were 22% off, mostly too high, which passes, but is no better than guessing one value for all (rev-vdW-DF2 was 30% off, mostly too low, and misses). Without Au and Ag r²SCAN+rVV10's error is 32%, which would miss. The 31 on bare oxides and graphite were 18% off, which passes (rev-vdW-DF2 was 29% off, and misses). The 20 prefactors of desorption were 1.5 decades off, mostly too high, which only just passes, but is no better than guessing one value for all. The 16 free-energy barriers to a first reaction on metals were 26% off, mostly too low, which misses (rev-vdW-DF2 was 26% off, mostly too low, and misses). The 14 free-energy barriers to a layer's decomposition on metals were 51% off, mostly too high, which misses, and is no better than guessing one value for all (rev-vdW-DF2 was 50% off, and misses). The worst was four times too high, in a perfect layer that left its fragments no free site, and 3 more layers gave no value. The 10 chances that a precursor reacts at a collision were 4.2 decades off, too high in 8, which misses, and is no better than guessing one value for all (rev-vdW-DF2 was 4.0 decades off, too high in 8, and misses). About half of those references are our estimates from the dose that saturates a face, whereas the calculation is for its best site. The 12 chances that H₂ or CH₄ reacts at a collision with a metal were 1.6 decades off, too high in 12, which passes (rev-vdW-DF2 was 1.0 decades off, too high in 10, and passes). The 43 full layers' densities were 27% off, which misses. On metals the outcome was right for 42 of 43 molecules that react on heating, and 18 of 27 that leave whole, which misses. Another 5 of its slowest cases hadn't ended. No rate was checked for a precursor of Mo, Ru or Hf, on a native oxide, or for any precursor on a layer. The SiO₂ slab isn't in its lowest form. The values here count from the slab as it was prepared, unless they say otherwise.", "definitions": "Energies are electronic ones, in eV, with no zero-point term. A binding energy, a top and a reaction energy count from the surface and the molecule apart, and are negative where they lie lower. A reaction's top is its highest saddle, or what stands in for one, and its products may lie higher still. Its barrier is that top above the whole molecule's bound state, as it's given. No barrier was searched between that state and the gas or a path's start, so the desorption barrier is taken as the binding's size. A reaction's values are those of the site where its path was followed, and its product may lie lower at another. A table of the fastest reaction's rates takes each method's own fastest at each temperature. But on a layer each reaction's way in from the gas was followed too, and gives the top where it's the harder step. A layer's loss counts from the intact layer, with any co-reactant apart. It's that of one of the better-held molecules, so a weaker one may go sooner, and the last ones later. A method that has no value for it is given r²SCAN+rVV10's in the fates. Those and the uptakes are a freshly dosed layer's, before any co-reactant. A star marks what is bound to the surface, and ·H a molecule or ligand that has taken up a hydrogen.", "rates": {"about": "Rates are by transition-state theory, from each named method's energies on r²SCAN+rVV10's structures, with a value for each temperature. The spread is the range of the methods' logarithms. rev-vdW-DF2 and optB88-vdW are close kin, so their agreement shows little. Gases are ideal, with their translation, rigid rotation, symmetry number and spin. Calculated vibrations are r²SCAN+rVV10's harmonic ones, of the whole molecule and of the surface's light atoms that it engages. A small imaginary one counts as real, and any under 50 cm⁻¹ is raised to that. Estimated vibrations come from a rule of ours, which turns a gas's rigid motions into soft vibrations and is fitted to calculated ones, so their prefactors are only typical ones. On 919 calculated states, most of them outside that fit, it misses the free energy's thermal part by 12% on average (about 13-fold in a rate at 280 °C), and by far more with bulky ligands, so it's shifted to match a like calculated state where there is one. For a bulky precursor that is bonded or reacting on an insulator's layer, that shift instead comes from fits of ours to how tightly its structure is held, made on about 4,000 calculated states. With each face left out in turn, they miss those states' thermal part by 5% on average (about threefold in a rate at 250 °C). They're less sure in the most crowded states, and at a top that is no saddle. On a conductor's layer the same fits are used, and are less sure, since they were made on insulators. They're corrected there by half of their mean miss on the clean face, for that precursor or else for others. Every site is taken to cover 0.2 nm², to match the calculated one, to ignore its neighbours and to trap each molecule that strikes it while it's empty. Desorption follows from that by detailed balance. “At once” marks a constant over kT/h, about 10¹³ s⁻¹, where this theory fails and no spread is given. A reaction's rate is how fast an unreacted site is converted for good, if that were its only reaction. A product can fall back until its by-product leaves, or until a further step uses it up, which is assumed to take a second. Only the time that a site spends unreacted is counted, so a rate can exceed that step's. A reaction with no barrier, whose product lies below the bound molecule, is taken straight from the gas, with no wait as that molecule, so its rate is an upper limit. A layer's group that leaves as a molecule counts as lost only once it's in the gas. An H atom that splits off an arriving molecule on a metal is assumed not to return. The rate includes the wait for a molecule, so it can't exceed the collisions, and methods that all reach that limit may still differ on the barrier. Tunnelling, other conformers and a weakly bound molecule's free gliding are left out, so the spread isn't the whole error. These are single steps on an ideal face, and not rates of growth.", "celsius": [150, 250, 350], "pressures_Pa": {"precursor": 10, "inhibitor": 100, "co-reactant": 100}}, "surfaces": {"W(110)": {"is": "bare W(110)", "work_function_eV": {"r²SCAN+rVV10": 4.99}}, "SiO₂": {"is": "amorphous SiO₂ with 4.1 OH per nm²", "note": "This is one patch of 1.5 nm² of one glass, whose sites differ from each other and from other patches'. It has strained small rings, and hollows about 5 Å deep.", "slab's_band_edges_from_the_vacuum_eV": {"r²SCAN+rVV10": {"highest_filled": -8.15, "lowest_empty": -1.93}, "HSE06-D3(BJ)": {"highest_filled": -9.09, "lowest_empty": -1.75}}}}, "precursor_on_the_clean_surfaces": {"W(110)": {"cell": "1.13 nm², 64 atoms before the gas, 3×3 k-points and 510 eV", "whole_molecule": {"held_by": "4 bonds between its Ta and the face's W and 3 bonds between its N and the face's W", "shortest_distances_Å": {"its Ta to the face's W": 2.68, "its N to the face's W": 2.01}, "its_most_stretched_bond": "Ta–N, by 15%", "bader_charge_of_the_bound_molecule_e": -0.94, "binding_energy_eV": {"r²SCAN+rVV10": -4.6, "rev-vdW-DF2": -3.99, "optB88-vdW": -4.01, "spread": "0.61 eV (13%)"}, "vibrations": "calculated", "desorption": {"log10_prefactor_per_second_at_250_C": 24.0, "log10_rate_constant_per_second": {"r²SCAN+rVV10": [-30.7, -20.2, -13.1], "rev-vdW-DF2": [-23.5, -14.4, -8.2], "optB88-vdW": [-23.6, -14.5, -8.3], "spread": [7.2, 5.8, 4.9]}}}, "fastest_reaction_by_r²SCAN+rVV10_at_250_C": {"equation": "Ta(NtBu)(NMe₂)₃ → C₁₀H₂₆N₄Ta* + H*, by C–H scission", "doubts": ["Some of these results are doubtful; see the notes after them."], "sort": "scission of one of its C–H bonds", "lengths_at_its_top_Å": {"C–H, parting": 1.29}, "bader_charge_of_the_gas's_atoms_at_its_end_e": -1.84, "barrier_eV": {"r²SCAN+rVV10": 0.57, "rev-vdW-DF2": 0.61, "optB88-vdW": 0.74, "spread": "0.17 eV (30%)"}, "top_eV": {"r²SCAN+rVV10": -4.03, "rev-vdW-DF2": -3.38, "optB88-vdW": -3.26, "spread": "0.77 eV (19%)"}, "reaction_energy_eV": {"r²SCAN+rVV10": -5.89, "rev-vdW-DF2": -5.08, "optB88-vdW": -4.92, "spread": "0.97 eV (16%)"}, "vibrations": "calculated and estimated", "log10_prefactor_per_second_at_250_C": 13.4, "notes_on_the_results": {"doubts": ["Its reaction energy is that of a lower form of the product, to which no way was calculated."]}}, "log10_rate_of_the_fastest_reaction_per_site_per_second": {"r²SCAN+rVV10": [4.1, 4.1, 4.0], "rev-vdW-DF2": [4.1, 4.1, 4.0], "optB88-vdW": [4.1, 4.1, 4.0], "spread": [0.0, 0.0, 0.0]}, "other_reactions": [{"equation": "Ta(NtBu)(NMe₂)₃ → Ta(NtBu)(NMe₂)₂* + NMe₂*", "r²SCAN+rVV10": {"top_eV": -4.32, "reaction_energy_eV": -4.91}}, {"equation": "Ta(NtBu)(NMe₂)₃ → Ta(NMe₂)₃* + NtBu*", "doubts": ["Some of these results are doubtful; see the notes after them."], "r²SCAN+rVV10": {"reaction_energy_eV": -5.51}, "notes_on_the_results": {"doubts": ["On its path the molecule comes near its periodic image, so the values include that contact.", "Its reaction energy is that of a lower form of the product, to which no way was calculated."]}}]}, "SiO₂": {"cell": "1.45 nm², 101 atoms before the gas, 1×1 k-points and 540 eV", "whole_molecule": {"held_by": "1 hydrogen bond between its N and the face's H", "shortest_distances_Å": {"its N to the face's H": 1.63}, "its_most_stretched_bond": "Ta–N, by 3%", "bader_charge_of_the_bound_molecule_e": 0.14, "binding_energy_eV": {"r²SCAN+rVV10": -1.41, "rev-vdW-DF2": -1.31, "optB88-vdW": -1.71, "HSE06-D3(BJ)": -1.52, "ωB97M-V": -1.38, "spread": "0.40 eV (28%)"}, "vibrations": "calculated", "desorption": {"log10_prefactor_per_second_at_250_C": 20.2, "log10_rate_constant_per_second": {"r²SCAN+rVV10": [4.3, 7.4, 9.4], "rev-vdW-DF2": [5.4, 8.3, 10.2], "optB88-vdW": [0.7, 4.4, 6.9], "HSE06-D3(BJ)": [2.9, 6.3, 8.5], "ωB97M-V": [4.6, 7.6, 9.6], "spread": [4.7, 3.9, 3.3]}}}, "fastest_reaction_by_r²SCAN+rVV10_at_250_C": {"equation": "O–H* + Ta(NtBu)(NMe₂)₃ → O–Ta(NtBu)(NMe₂)₂* + HNMe₂", "doubts": ["Some of these results are doubtful; see the notes after them."], "sort": "exchange of its NMe₂ with the face's O–H", "lengths_at_its_top_Å": {"O–H, parting": 1.55, "H–N, forming": 1.07, "Ta–O, forming": 3.28}, "barrier_eV": {"r²SCAN+rVV10": 0.16, "rev-vdW-DF2": 0.11, "optB88-vdW": 0.12, "HSE06-D3(BJ)": 0.13, "ωB97M-V": 0.13, "spread": "0.05 eV (31%)"}, "top_eV": {"r²SCAN+rVV10": -1.24, "rev-vdW-DF2": -1.2, "optB88-vdW": -1.59, "HSE06-D3(BJ)": -1.39, "ωB97M-V": -1.25, "spread": "0.39 eV (31%)"}, "reaction_energy_with_the_by_product_in_the_gas_eV": {"r²SCAN+rVV10": -1.34, "rev-vdW-DF2": -1.25, "optB88-vdW": -1.52, "HSE06-D3(BJ)": -1.52, "ωB97M-V": -1.43, "spread": "0.27 eV (20%)"}, "the_same_with_the_product_settled_to_a_lower_form_which_the_rates_do_not_use_eV": {"r²SCAN+rVV10": -1.51, "rev-vdW-DF2": -1.41, "optB88-vdW": -1.68, "HSE06-D3(BJ)": -1.66, "ωB97M-V": -1.52, "spread": "0.27 eV (18%)"}, "desorption_barrier_of_the_by_product_eV": {"r²SCAN+rVV10": 0.79, "rev-vdW-DF2": 0.67, "optB88-vdW": 0.79, "HSE06-D3(BJ)": 0.67, "ωB97M-V": 0.8, "spread": "0.13 eV (16%)"}, "vibrations": "calculated", "log10_prefactor_per_second_at_250_C": 12.2, "notes_on_the_results": {"doubts": ["Another proposed path, which might be lower, came to nothing in DFT.", "Its saddle is very loose, or another motion's."]}}, "log10_rate_of_the_fastest_reaction_per_site_per_second": {"r²SCAN+rVV10": [4.1, 4.1, 4.0], "rev-vdW-DF2": [4.1, 4.1, 3.9], "optB88-vdW": [4.1, 4.1, 4.0], "HSE06-D3(BJ)": [4.1, 4.1, 4.0], "ωB97M-V": [4.1, 4.1, 4.0], "spread": [0.0, 0.0, 0.1]}, "other_reactions": [{"equation": "O–H* + Ta(NtBu)(NMe₂)₃ → O–Ta(NHtBu)(NMe₂)₃*", "r²SCAN+rVV10": {"reaction_energy_eV": -2.49}, "notes_on_the_results": {"doubts": ["No barrier was found."]}}]}}, "inhibitor_on_the_clean_surfaces": {"W(110)": {"cell": "1.13 nm², 64 atoms before the gas, 3×3 k-points and 510 eV", "whole_molecule": {"held_by": "10 bonds between its C and the face's W and 1 bond between its N and the face's W", "shortest_distances_Å": {"its C to the face's W": 2.19, "its N to the face's W": 2.28}, "its_most_stretched_bond": "C–C, by 6%", "bader_charge_of_the_bound_molecule_e": -1.12, "binding_energy_eV": {"r²SCAN+rVV10": -3.68, "rev-vdW-DF2": -3.2, "optB88-vdW": -2.91, "spread": "0.77 eV (21%)"}, "vibrations": "calculated", "desorption": {"log10_prefactor_per_second_at_250_C": 19.5, "log10_rate_constant_per_second": {"r²SCAN+rVV10": [-24.6, -16.1, -10.4], "rev-vdW-DF2": [-18.8, -11.5, -6.5], "optB88-vdW": [-15.3, -8.7, -4.2], "spread": [9.3, 7.4, 6.2]}}}, "fastest_reaction_by_r²SCAN+rVV10_at_250_C": {"equation": "aniline → NHPh* + H*, by N–H scission", "doubts": ["Some of these results are doubtful; see the notes after them."], "sort": "scission of its N–H bond", "lengths_at_its_top_Å": {"N–H, parting": 1.38}, "bader_charge_of_the_gas's_atoms_at_its_end_e": -1.82, "barrier_eV": {"r²SCAN+rVV10": 0.92, "rev-vdW-DF2": 0.89, "optB88-vdW": 0.91, "spread": "0.03 eV (3%)"}, "reaction_energy_eV": {"r²SCAN+rVV10": -3.94, "rev-vdW-DF2": -3.4, "optB88-vdW": -3.14, "spread": "0.80 eV (20%)"}, "vibrations": "calculated", "log10_prefactor_per_second_at_250_C": 13.5, "notes_on_the_results": {"doubts": ["By r²SCAN+rVV10 at 250 °C its H could return within a second, so its rate holds only if that H is carried off.", "Its reaction energy is that of a lower form of the product, to which no way was calculated."]}}, "log10_rate_of_the_fastest_reaction_per_site_per_second": {"r²SCAN+rVV10": [4.4, 5.3, 5.3], "rev-vdW-DF2": [4.8, 5.3, 5.3], "optB88-vdW": [4.5, 5.3, 5.3], "spread": [0.4, 0.0, 0.0]}, "other_reactions": [{"equation": "aniline → C₆H₆N* + H*, by C–H scission", "r²SCAN+rVV10": {"reaction_energy_eV": -3.82}}]}, "SiO₂": {"cell": "1.45 nm², 101 atoms before the gas, 1×1 k-points and 540 eV", "whole_molecule": {"held_by": "1 hydrogen bond between its N and the face's H", "shortest_distances_Å": {"its N to the face's H": 1.73}, "bader_charge_of_the_bound_molecule_e": 0.11, "binding_energy_eV": {"r²SCAN+rVV10": -1.13, "rev-vdW-DF2": -1.03, "optB88-vdW": -1.3, "HSE06-D3(BJ)": -1.16, "ωB97M-V": -1.17, "spread": "0.27 eV (24%)"}, "vibrations": "calculated", "desorption": {"log10_prefactor_per_second_at_250_C": 17.4, "log10_rate_constant_per_second": {"r²SCAN+rVV10": [5.1, 7.5, 9.0], "rev-vdW-DF2": [6.3, 8.5, 9.9], "optB88-vdW": [3.1, 5.8, 7.7], "HSE06-D3(BJ)": [4.7, 7.2, 8.8], "ωB97M-V": [4.7, 7.1, 8.7], "spread": [3.2, 2.7, 2.2]}}}, "fastest_reaction_by_r²SCAN+rVV10_at_250_C": {"equation": "OH* + aniline → NHPh* + H₂O", "doubts": ["Some of these results are doubtful; see the notes after them."], "sort": "condensation of its N–H with the face's O–H group", "lengths_at_its_top_Å": {"N–H, parting": 1.34, "O–H, parting": 1.34, "Si–N, forming": 1.85, "H–O, forming": 1.18}, "barrier_eV": {"r²SCAN+rVV10": 1.66, "rev-vdW-DF2": 1.54, "optB88-vdW": 1.68, "HSE06-D3(BJ)": 1.67, "ωB97M-V": 1.8, "spread": "0.26 eV (16%)"}, "desorption_barrier_of_the_by_product_eV": {"r²SCAN+rVV10": 0.5, "rev-vdW-DF2": 0.38, "optB88-vdW": 0.46, "HSE06-D3(BJ)": 0.39, "ωB97M-V": 0.47, "spread": "0.12 eV (24%)"}, "vibrations": "calculated", "log10_prefactor_per_second_at_250_C": 11.8, "notes_on_the_results": {"doubts": ["An approximate top stands in for its transition state, so its rate is rough.", "Its top is a saddle that a separate search of ours found, and wasn't converged again here."]}}, "log10_rate_of_the_fastest_reaction_per_site_per_second": {"r²SCAN+rVV10": [-6.4, -4.9, -4.1], "rev-vdW-DF2": [-5.8, -4.7, -4.0], "optB88-vdW": [-6.5, -3.6, -3.0], "HSE06-D3(BJ)": [-6.5, -4.7, -4.0], "ωB97M-V": [-8.1, -5.9, -5.0], "spread": [2.3, 2.3, 2.0]}, "other_reactions": [{"equation": "aniline → NHPh* + H*, by N–H scission, opening one of the face's Si–O bonds", "r²SCAN+rVV10": {"reaction_energy_eV": -0.46}, "notes_on_the_results": {"doubts": ["At 250 °C its product mostly falls back."]}}]}}, "inhibitor_layers": {"W(110)": {"form": "a layer of C₆H₆N from aniline, held by N–W and C–W bonds (aniline → C₆H₆N* + ½ H₂)", "molecules_in_the_cell": 4, "molecules_per_nm2": 2.7, "height_Å": 3.5, "bonds_to_the_face": {"N–W": {"for_each_molecule": 2.0, "mean_Å": 2.21}, "C–W": {"for_each_molecule": 6.0, "mean_Å": 2.4}}, "share_of_the_face_hidden_from_above": 0.9, "widest_opening_from_above_Å": 1.9, "widest_opening_with_one_missing_Å": 4.2, "energy_of_adding_the_first_eV": {"r²SCAN+rVV10": -3.16, "rev-vdW-DF2": -2.84, "optB88-vdW": -2.62, "spread": "0.54 eV (17%)"}, "loss_by_NH₃": {"equation": "C₆H₆N* + NH₃ → aniline + NH₂*", "doubts": ["Some of these results are doubtful; see the notes after them."], "note": "In r²SCAN+rVV10 its top is crossed far faster than this, and the rate is set by the escape of what leaves.", "vibrations": "calculated", "notes_on_the_results": {"doubts": ["This is of NH₃'s binding. The face has rearranged under the bound molecule, in that 1 of its W–C bonds parted. The binding includes that, and no barrier to it was searched for.", "The layer is crowded, in that its weakest molecule gains 1.6 eV less than a lone one in r²SCAN+rVV10. Any one molecule's loss can relieve that, so a fast loss may only thin the layer."]}}}, "SiO₂": {"form": "a layer of C₆H₆N from aniline, held by N–Si bonds, in place of some of the face's OH (aniline + OH* → C₆H₆N* + H₂O)", "molecules_in_the_cell": 5, "molecules_per_nm2": 3.4, "height_Å": 3.9, "bonds_to_the_face": {"N–Si": {"mean_Å": 1.7}}, "hydrogen_bonds": {"the face's O–H to its N": {"for_each_molecule": 0.2, "mean_Å": 1.78}, "its N–H to the face's O": {"for_each_molecule": 0.2, "mean_Å": 2.17}}, "share_of_the_face_hidden_from_above": 0.81, "widest_opening_from_above_Å": 3.2, "widest_opening_with_one_missing_Å": 4.3, "energy_of_adding_the_first_eV": {"r²SCAN+rVV10": 0.11, "rev-vdW-DF2": 0.12, "optB88-vdW": -0.07, "HSE06-D3(BJ)": -0.05, "ωB97M-V": 0.0, "spread": "0.19 eV (173%)"}, "notes_on_the_results": {"doubts": ["By r²SCAN+rVV10 this form wouldn't be taken up in 100 s at 100 Pa and then stay for a second, between 100 and 300 °C, so the layer may not form.", "At 200 °C, with the inhibitor at 100 Pa and what it gives off at 0.1 Pa, this layer's free energy is about 0.4 eV a cell above that of a layer of 1 molecule, by r²SCAN+rVV10 and a lone molecule's thermal terms. So it would fill only with more of the inhibitor, or less of that gas."]}}}, "precursor_on_a_full_layer": {"W(110)": {"cell": "1.48 nm², with 136 atoms in the slab and its layer, 2×2 k-points and a cutoff of 510 eV", "not_searched": ["The clean face's reaction Ta(NtBu)(NMe₂)₃ → Ta(NMe₂)₃* + NtBu* wasn't searched here."], "whole_molecule": {"held_by": "no bond or hydrogen bond, going by distances", "shortest_distances_Å": {"its H to an inhibitor's C": 2.51}, "height_of_its_Ta_above_the_undisturbed_layer's_highest_heavy_atom_Å": 1.7, "bader_charge_of_the_bound_molecule_e": -0.01, "binding_energy_eV": {"r²SCAN+rVV10": -1.02, "rev-vdW-DF2": -0.84, "optB88-vdW": -1.18, "spread": "0.34 eV (33%)"}, "vibrations": "estimated", "desorption": {"log10_prefactor_per_second_at_250_C": 19.8, "log10_rate_constant_per_second": {"r²SCAN+rVV10": [8.9, 11.0, 12.4], "rev-vdW-DF2": [11.0, 12.7, "at once"], "optB88-vdW": [7.0, 9.5, 11.1], "spread": [4.0, 3.2, null]}}}, "fastest_reaction_by_r²SCAN+rVV10_at_250_C": {"equation": "Ta(NtBu)(NMe₂)₃ → C₁₀H₂₆N₄Ta* + H*, by C–H scission", "doubts": ["Some of these results are doubtful; see the notes after them."], "sort": "scission of one of its C–H bonds", "lengths_at_its_top_Å": {"C–H, parting": 1.87}, "barrier_eV": {"r²SCAN+rVV10": 1.26, "rev-vdW-DF2": 1.24, "optB88-vdW": 1.3, "spread": "0.06 eV (5%)"}, "top_eV": {"r²SCAN+rVV10": 0.24, "rev-vdW-DF2": 0.4, "optB88-vdW": 0.12, "spread": "0.28 eV (117%)"}, "reaction_energy_eV": {"r²SCAN+rVV10": -0.32, "rev-vdW-DF2": -0.08, "optB88-vdW": -0.4, "spread": "0.32 eV (100%)"}, "vibrations": "estimated", "log10_prefactor_per_second_at_250_C": 12.7, "notes_on_the_results": {"doubts": ["By r²SCAN+rVV10 at 250 °C its H could return within a second, so its rate holds only if that H is carried off.", "Its saddle wasn't followed down to the reactants and the products.", "Its product has a TaC₁₀H₂₆N₄ with no bond to the face or the layer. Whether that would stay wasn't calculated.", "The search moved inhibitors by up to 2.5 Å across the face, and the energies include that. No barrier to those moves was calculated, so the layer may block more than this shows."]}}, "log10_rate_of_the_fastest_reaction_per_site_per_second": {"r²SCAN+rVV10": [-4.8, -4.5, -4.3], "rev-vdW-DF2": [-6.6, -6.0, -5.5], "optB88-vdW": [-3.3, -3.3, -3.3], "spread": [3.3, 2.7, 2.2]}, "other_reactions": [{"equation": "Ta(NtBu)(NMe₂)₃ → Ta(NtBu)(NMe₂)₂* + NMe₂*", "doubts": ["Some of these results are doubtful; see the notes after them."], "r²SCAN+rVV10": {"top_eV": 0.43, "reaction_energy_eV": -0.49}, "notes_on_the_results": {"doubts": ["At 250 °C its product mostly falls back.", "The search moved inhibitors by up to 1.8 Å across the face, and the energies include that. No barrier to those moves was calculated, so the layer may block more than this shows."]}}, {"equation": "[C₆H₅N]H* + Ta(NtBu)(NMe₂)₃ → [C₆H₅N]Ta(NtBu)(NMe₂)₂* + HNMe₂, where the inhibitor's group is in square brackets", "r²SCAN+rVV10": {"reaction_energy_with_the_by_product_in_the_gas_eV": -0.58}}]}, "SiO₂": "It wasn't calculated, since this layer isn't shown to stay at any of these temperatures, by any of the methods."}, "precursor_on_a_layer_with_one_molecule_missing": {"W(110)": {"cell": "1.48 nm², with 123 atoms in the slab and its layer, 2×2 k-points and a cutoff of 510 eV", "not_searched": ["The clean face's reaction Ta(NtBu)(NMe₂)₃ → Ta(NMe₂)₃* + NtBu* wasn't searched here."], "whole_molecule": {"held_by": "no bond or hydrogen bond, going by distances", "shortest_distances_Å": {"its H to the face's W": 2.41}, "height_of_its_Ta_above_the_undisturbed_layer's_highest_heavy_atom_Å": 3.3, "bader_charge_of_the_bound_molecule_e": -0.04, "binding_energy_eV": {"r²SCAN+rVV10": -1.2, "rev-vdW-DF2": -1.01, "optB88-vdW": -1.31, "spread": "0.30 eV (25%)"}, "vibrations": "estimated", "desorption": {"log10_prefactor_per_second_at_250_C": 19.8, "log10_rate_constant_per_second": {"r²SCAN+rVV10": [6.8, 9.3, 10.9], "rev-vdW-DF2": [9.0, 11.1, 12.5], "optB88-vdW": [5.5, 8.2, 10.1], "spread": [3.5, 2.9, 2.4]}}}, "fastest_reaction_by_r²SCAN+rVV10_at_250_C": {"equation": "Ta(NtBu)(NMe₂)₃ → C₁₀H₂₆N₄Ta* + H*, by C–H scission", "doubts": ["Some of these results are doubtful; see the notes after them."], "sort": "scission of one of its C–H bonds", "lengths_at_its_top_Å": {"C–H, parting": 1.51}, "barrier_eV": {"r²SCAN+rVV10": 0.72, "rev-vdW-DF2": 0.73, "optB88-vdW": 0.83, "spread": "0.11 eV (15%)"}, "top_eV": {"r²SCAN+rVV10": -0.49, "rev-vdW-DF2": -0.28, "optB88-vdW": -0.49, "spread": "0.21 eV (43%)"}, "reaction_energy_eV": {"r²SCAN+rVV10": -1.58, "rev-vdW-DF2": -1.15, "optB88-vdW": -1.27, "spread": "0.43 eV (27%)"}, "vibrations": "estimated", "log10_prefactor_per_second_at_250_C": 13.2, "notes_on_the_results": {"doubts": ["By r²SCAN+rVV10 at 250 °C its H could return within a second, so its rate holds only if that H is carried off."]}}, "log10_rate_of_the_fastest_reaction_per_site_per_second": {"r²SCAN+rVV10": [3.8, 2.8, 1.9], "rev-vdW-DF2": [1.7, 0.8, 0.3], "optB88-vdW": [3.8, 2.8, 2.0], "spread": [2.1, 2.0, 1.7]}, "other_reactions": [{"equation": "Ta(NtBu)(NMe₂)₃ → Ta(NtBu)(NMe₂)₂* + NMe₂*", "r²SCAN+rVV10": {"top_eV": -0.26, "reaction_energy_eV": -1.07}, "notes_on_the_results": {"doubts": ["At 250 °C its product mostly falls back."]}}]}, "SiO₂": "It wasn't calculated, since this layer isn't shown to stay at any of these temperatures, by any of the methods."}, "comparison": {"about": "These are calculated steps on ideal slabs, and no forecast of whether or where a film grows, even where the methods agree. A rule that we built on such steps called 22 of 50 published cases of selective deposition rightly (44%), where always saying “no selectivity” gets 25. What follows comes from the same states as the rates above. The precursor's uptake is how often an empty site gains it for at least a second. Where the bound molecule stays that long, every collision is assumed to count, less any that a calculated saddle before that state turns back. Otherwise it's the collisions times the chance of its likeliest reaction that leaves its central atom there. It has a range where a product can fall back or carry that atom off, or where the whole molecule, if it ignored its neighbours, would fill most sites but leaves within a second, as the further step that uses that state up takes a second or no time. Where r²SCAN+rVV10 has a by-product leave within that second, its calculated exit is the further step, and gives no range. By our own criterion the inhibitor stays where a lone molecule takes the layer's form within 100 s at 100 Pa, and then can't return to the gas within a second. A form that loses an H to a metal, or an acidic one to a bare metallic nitride's N or a metal's adsorbed O (whose hop to the metal is assumed), stays instead unless it's over 0.2 eV uphill in free energy, with that H adsorbed or gone as H₂ at 0.1 Pa, and always where we lack the H's energy. The layer is then taken to be complete, unless heat removes one of its molecules, or takes one over the top of a scission on a metal (other than a β hydrogen's), within a second, which may only thin it, and the precursor then has no rate. Nor has it where a form that wouldn't last crosses such a top, or loses one of two fragments other than H, sooner than it returns to the gas. Otherwise, where no form stays the surface is taken to be clean, though a few molecules may still break there, and where only another form does, whose layer wasn't calculated, the precursor has no rate. A layer is full by our own cut-off on what a further molecule gains, and a missing molecule's site is as it was before the inhibitor came. Further bonds, cross-links and reactions of a molecule's leftover ligands are left out, and only a few sorts of loss were searched. A form that has given off a by-product is assumed not to return, though on a hydroxylated oxide it might, by taking a neighbouring OH's proton.", "the_inhibitor's_fate": {"W(110)": {"note": "These leave out its decomposition, which has no calculated rate.", "r²SCAN+rVV10": ["stays unless it decomposes", "stays unless it decomposes", "stays unless it decomposes"], "rev-vdW-DF2": ["stays unless it decomposes", "stays unless it decomposes", "stays unless it decomposes"], "optB88-vdW": ["stays unless it decomposes", "stays unless it decomposes", "stays unless it decomposes"]}, "SiO₂": {"r²SCAN+rVV10": ["reacts too slowly to stay", "reacts too slowly to stay", "reacts too slowly to stay"], "rev-vdW-DF2": ["reacts too slowly to stay", "reacts too slowly to stay", "reacts too slowly to stay"], "optB88-vdW": ["reacts too slowly to stay", "reacts too slowly to stay", "reacts too slowly to stay"], "HSE06-D3(BJ)": ["reacts too slowly to stay", "reacts too slowly to stay", "reacts too slowly to stay"], "ωB97M-V": ["reacts too slowly to stay", "reacts too slowly to stay", "reacts too slowly to stay"]}}, "log10_of_the_precursor's_uptake_on_W(110)_over_that_on_SiO₂": {"without the inhibitor": {"r²SCAN+rVV10": [0.0, 0.0, 0.1], "rev-vdW-DF2": [0.0, 0.0, 0.1], "optB88-vdW": [0.0, 0.0, 0.0], "spread": [0.0, 0.0, 0.1]}}, "at_250_C": {"the inhibitor": "By r²SCAN+rVV10, on W(110) the inhibitor stays unless it decomposes, and on SiO₂ it reacts too slowly to stay. On W(110) no rate is given for the layer's loss by heat. On SiO₂ the inhibitor would react in about 10^4.9 s, so a longer dose or a slightly lower barrier would leave some of it. On SiO₂ the inhibitor's own barrier is rough, as its top is no saddle.", "without the inhibitor": "By r²SCAN+rVV10, on W(110) the precursor binds by 4.6 eV and stays, and is assumed to be taken up at every collision, which is an upper limit, as any barrier on its way in is left out. On SiO₂ the precursor is taken up by reacting (O–H* + Ta(NtBu)(NMe₂)₃ → O–Ta(NtBu)(NMe₂)₂* + HNMe₂), at about 10^4 s⁻¹. Its calculated uptake is within tenfold on the two by all 3 methods. It's over 1 s⁻¹ on both by all 3 methods."}}, "run_times": {"about": "Measured hours of all the calculations that this pair draws on, most of which other records share. A card is a GPU.", "programs": ["dft", "dft", "PET-MAD-S 1.6.0", "dft-python", "simple-dftd3 1.7"], "r²SCAN+rVV10": {"core_hours": 1607.83}, "rev-vdW-DF2": {"core_hours": 217.58}, "optB88-vdW": {"core_hours": 235.97}, "HSE06-D3(BJ)": {"core_hours": 29.64, "card_hours": 0.09}, "ωB97M-V": {"core_hours": 84.13, "card_hours": 0.17}, "searches, and other runs": {"core_hours": 552.68, "card_hours": 0.33}}}